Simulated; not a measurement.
{"formula": "RbCeTe4", "space_group": "P4/nbm", "property": "magnetic ground state among collinear orders", "method": {"name": "r²SCAN+rVV10", "program": "dft", "known_error": "On compounds of Ce, Yb and the actinides in our tests, it told rightly whether a magnet has a net moment or is an antiferromagnet in 29 of 41, and gave moments to 30 of 43 that have no magnetic order. Its competing phases and elements may have used any of our builds. Put on one zero, their energies agreed within 0.13 meV per atom in nine of ten, but about one magnetic run in fifty ended in another state."}, "notes": ["The moments are spins alone, and a site's is that within a sphere whose radius is about 0.4 of its atom's shortest bond.", "The values with spin–orbit coupling rest on a further run, with no atom moved and the spins started along c. All the others leave it out. A small change in Ce's spin doesn't show that the coupling matters little.", "r²SCAN leaves the 4f electron of trivalent Ce at the Fermi level, which can make an insulator a metal. A partly filled 4f shell has several states in r²SCAN, and a calculation can end in one that is up to 0.1 eV per atom above the lowest.", "Beside the open 4f shell of trivalent Ce, Eu or Yb, the gap in r²SCAN+rVV10 usually opens at the 4f levels, and was 4 to 8 times too narrow in our tests on five oxides.", "The moment on Ce is the spin alone, without the orbital moment, which opposes the spin and is usually larger."], "caution": "Some of these results are doubtful; see the notes after them.", "values": {"magnetic_order": "antiferromagnetic", "kind_of_order_is_decided_in_this_method": false, "net_moment_μB_per_formula_unit": 0.0, "site_moments_μB": {"Ce": [0.98, -0.98]}, "with_spin_orbit": {"sizes_of_spin_moments_μB": {"Ce": 0.97}}, "without_it_on_the_same_k_points": {"sizes_of_spin_moments_μB": {"Ce": 0.98}}, "list_of_orders": null}, "structure": {"origin_choice": 2, "cell": {"a": 6.968, "c": 9.049}, "sites": [["Rb", "2a", 0.25, 0.25, 0], ["Ce", "2b", 0.25, 0.25, 0.5], ["Te", "8m", 0.1082, 0.8918, 0.2899]], "relaxed_in": "r²SCAN+rVV10", "starting_structure": "a calculated one from the Open Quantum Materials Database"}, "ground_state": {"method": "r²SCAN+rVV10", "program": "dft", "energy_above_hull_meV_per_atom": 5}, "notes_on_the_results": {"notes": ["The magnetic order is undecided, since the lowest states are too close to rank with confidence. One of them has a net moment of 1.0 μB per formula unit, and the values are for another. Spins are opposed in half of the Ce–Ce pairs at 4.93 Å and in half at 6.97 Å. The spins form (100) layers 3.5 Å apart, two up and two down.", "This is the lowest state found from nine collinear starts. With the two compared states relaxed and with the full k-points, this state lies 0.6 meV per Ce below parallel spins. The order that is lowest in rougher runs ends 167 meV per Ce above this one. The gap depends on the order: in r²SCAN+rVV10 and on the same k-points, another state, with a net moment of 1.0 μB per formula unit, has a gap that is 0.07 eV narrower.", "Two rougher runs on one structure, from the same starting spins, ended 38 meV per atom apart, probably in different states of the electrons, so the differences between the crystal's magnetic orders are in doubt."]}}